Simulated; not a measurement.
{"formula": "Cs3Mo2O7Br", "space_group": "P6_3/mmc", "property": "band gap", "method": {"name": "HSE06, without phonons or spin–orbit coupling, but for the values that name the coupling", "program": "dft"}, "notes": ["The change that spin–orbit coupling makes to the gap is from HSE06 made self-consistent with it.", "Coordinates of k are in the reciprocal axes of the conventional cell."], "values": {"band_gap_eV": 4.18, "gap_type": "direct", "valence_top_at": "M", "conduction_bottom_at": "M", "least_direct_gap_eV": 4.18, "band_gap_with_spin_orbit_eV": 4.05, "valence_top_with_spin_orbit_at": "Γ", "conduction_bottom_with_spin_orbit_at": "Γ", "least_direct_gap_with_spin_orbit_eV": 4.05}, "structure": {"cell": {"a": 6.428, "c": 16.622}, "sites": [["Cs", "2c", "1/3", "2/3", 0.25], ["Cs", "4f", "1/3", "2/3", 0.5419], ["Mo", "4e", 0, 0, 0.1363], ["O", "2b", 0, 0, 0.25], ["O", "12k", 0.1462, 0.2924, 0.0997], ["Br", "2d", "1/3", "2/3", 0.75]], "relaxed_in": "r²SCAN", "starting_structure": "a measured one from the Crystallography Open Database"}, "ground_state": {"method": "r²SCAN", "program": "dft", "energy_above_hull_meV_per_atom": 0, "band_gap_eV": 3.37, "magnetic_order": "none"}, "notes_on_the_results": {"notes": ["The conduction bands are as low at a point near k = (0.33, 0, 0), to within 0.01 eV."], "on_the_method": {"known_error": "In our tests on 35 oxides of early transition metals to which it gave over 4 eV, HSE06's gap was always wider than the measured one, mostly an edge of absorption, by 1.0 eV on average."}}, "run_times": {"this_property": ["HSE06 single point with band energies, 2 runs (26 atoms): 32 s (18 k-points, bands at 3 k-points) and 35 s (9 k-points, bands at 5 k-points) on 16 vCPUs (AMD EPYC).", "r²SCAN+SOC single point with band energies (26 atoms, 18 k-points, with a search for the band edges over many further k-points): 20 s on 16 vCPUs (AMD EPYC).", "HSE06+SOC single point with band energies (26 atoms, 9 k-points, bands at 1 k-point): 96 s on 32 vCPUs (AMD EPYC).", "Together these used 74 vCPU-minutes."]}}